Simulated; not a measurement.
{"formula": "Cs3Ag3Bi2", "space_group": "R-3m", "property": "Bader charges", "method": {"name": "r²SCAN+rVV10, with Bader's analysis of the density", "program": "our DFT code", "known_error": "In our tests on over 100 crystals, our DFT code's and VASP's mean charges of an element differed by 0.01 e in the median, and by about 0.3 e at most, in perchlorates, where our DFT code's match a calculation with all the electrons."}, "notes": ["A Bader charge is not an oxidation state: in a salt it's usually smaller, and in an alloy it also counts how the atoms share the space.", "Our own script averages the atoms' charges, and gives any maximum of the density on a bond between two like atoms of a non-metal or metalloid to those atoms.", "The values leave out spin–orbit coupling.", "The remaining notes are on the crystal's structure and ground state.", "The gap in r²SCAN+rVV10 is typically 20 to 30% too narrow, by our tests.", "With spin–orbit coupling a gap in r²SCAN+rVV10 is usually too narrow, so it needn't be nearer the real one than the gap without."], "values": {"mean_charges_e": {"Cs": 0.7, "Ag": -0.23, "Bi": -0.71}, "mean_basin_volumes_Å3": {"Cs": 39.3, "Ag": 29.5, "Bi": 46.1}}, "structure": {"cell": {"a": 6.66, "c": 23.322}, "sites": [["Cs", "3a", 0, 0, 0], ["Cs", "6c", 0, 0, 0.4159], ["Ag", "9d", 0.5, 0, 0.5], ["Bi", "6c", 0, 0, 0.2528]], "relaxed_in": "r²SCAN+rVV10", "starting_structure": "a calculated one, made by putting other elements into a structure from the Materials Project or the Crystallography Open Database and relaxing it with the learned potential PET-OMat"}, "ground_state": {"method": "r²SCAN+rVV10", "program": "our DFT code", "energy_above_hull_meV_per_atom": 15, "magnetic_order": "none"}, "run_times": {"this_property": ["Our DFT code, r²SCAN+rVV10 single point with Bader charges (8 atoms, 196 k-points): 29 s on 4 vCPUs (Intel Xeon)."]}}